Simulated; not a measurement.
{"formula": "ZrTi2Fe9", "space_group": "R-3m", "property": "plasma frequency and Fermi velocity", "method": {"name": "r²SCAN", "program": "The DFT code and BoltzTraP2 26.3.1", "known_error": "In our tests on 28 metals, its plasma frequencies missed the measured ones by 13% in the median and were mostly too high, most of all in the magnets Fe and FeSn, at 1.7 and 2.6 times the measured."}, "notes": ["BoltzTraP2 interpolated the bands from 396 irreducible k-points. The sums over the Fermi surface are at 300 K, without spin–orbit coupling. The plasma frequency is Drude's, unscreened. All electrons are taken to have one mean free path λ, which isn't calculated. Correlations that make electrons heavier are left out.", "These are the figures of the magnetic order that is given, and can change much with that order.", "The remaining notes are on the crystal's structure and ground state.", "r²SCAN puts the magnetic metals Cr, Fe and Co too low in energy beside many of their compounds, so one that has been made can seem unstable, most of all where that element is among its competing phases.", "r²SCAN can give a metal moments that are too large, or that the real one lacks, and can choose the wrong order."], "values": {"plasma_frequency_eV": 3.12, "rms_fermi_velocity_1e5_m_per_s": 3.68, "resistivity_times_mean_free_path_1e-16_ohm_m2": 19.5, "lowest_plasma_frequency_eV": 2.85, "highest_plasma_frequency_eV": 3.25, "resistivity_times_mean_free_path_along_best_axis_1e-16_ohm_m2": 17.9, "resistivity_times_mean_free_path_along_worst_axis_1e-16_ohm_m2": 24.0, "spin_polarisation_of_current_percent": 16}, "structure": {"cell": {"a": 4.875, "c": 23.59}, "sites": [["Zr", "3a", 0, 0, 0], ["Ti", "6c", 0, 0, 0.1438], ["Fe", "3b", 0, 0, 0.5], ["Fe", "6c", 0, 0, 0.3331], ["Fe", "18h", 0.1653, 0.8347, 0.2481]], "relaxed_in": "r²SCAN", "starting_structure": "a calculated one from the Alexandria database"}, "ground_state": {"method": "r²SCAN", "program": "dft", "energy_above_hull_meV_per_atom": 25, "magnetic_order": "ferrimagnetic"}, "notes_on_the_results": {"notes": ["The plasma frequency is 3.25 eV in the ab plane and 2.85 along c, with a root mean square of 3.12.", "The resistivity times λ is 17.9 × 10⁻¹⁶ Ω m² in the ab plane and 24.0 along c, with a harmonic mean of 19.5.", "The mean plasma frequency is 2.38 eV for the majority spin and 2.02 eV for the minority spin, which add in squares. In these sums the two spins have 0.17 and 0.20 states per eV and atom, with root-mean-square velocities of 4.14 and 3.24 × 10⁵ m/s. With one relaxation time, the current's spin polarisation is 16%, in favour of the majority spin."]}, "run_times": {"this_property": ["r²SCAN single point with band energies, 6 runs (12 atoms, 500 k-points, spin-polarised): from 18 s (bands at 58 k-points) to 50 s (bands at 320 k-points) on 16 vCPUs (AMD EPYC), summing to 3.0 min.", "BoltzTraP2, band interpolation and Boltzmann transport, 3 runs (12 atoms, 14 bands): from 6 s (58 irreducible k-points) to 6 s (396 irreducible k-points) on 4 vCPUs (AMD EPYC), summing to 18 s.", "Together these used 49 vCPU-minutes."]}}